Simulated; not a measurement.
{"series": "IrCl2*, on the clean faces of conductors", "what_changes": "the face", "about": "These values are gathered from the members' own records, and the series may have further members that aren't given here. A pair of members is compared in the methods that have both. The methods disagree on it if two put it in opposite orders, each by more than any stated margin, and it's otherwise too close to tell if one is within that margin. Signs are counted likewise. A percentage is null where the mean size is within the margin. Agreement between methods doesn't show that they're right.", "quantities": [{"quantity": "the energy of Ir(solid) + 2 HCl(g) → IrCl2* + H2(g), in eV", "methods_and_checks": ["Plane-wave PAW DFT. rev-vdW-DF2 made the structures and vibrations, from starts that learned potentials proposed, and r²SCAN+rVV10, optB88-vdW and RPBE are single points on those structures. optB88-vdW is close kin to rev-vdW-DF2, so their agreement shows little, and RPBE has no dispersion, so it binds large fragments too weakly. A star marks what is adsorbed. Each fragment is alone in its cell on a clean face, where a film that grows is crowded and rough. Energies are electronic, with no zero-point energy unless they say so. Against 9 binding energies of H, O and small molecules on Ru, Rh and Ir, derived from measurements, the mean absolute error was 0.33 eV (29% of the mean size) in rev-vdW-DF2, 0.49 (43%) in r²SCAN+rVV10, 0.33 (29%) in optB88-vdW and 0.29 (25%) in RPBE. In rev-vdW-DF2, all of them were too strong. RPBE's error is mostly that of NH₃ and two alkanes, which it binds too weakly or not at all. In rev-vdW-DF2, 7 differences between them of over 0.2 eV (0.61 on average) were 25% off, and 100% had the right sign. So rev-vdW-DF2 missed our pass mark (0.2 eV and 25%, with differences under 50% off and 85% right in sign). Trends between faces are barely tested. No measured case had a halogen, a precursor or a large ligand, or was on Mo or a compound. In all 26 whole reactions that were checked against tabulated enthalpies (of metal halides, carbonyls and RuO₄), all four methods put the way from the gaseous precursor to the film too far uphill, by a mean 1.6 to 1.9 eV a molecule (47% to 57% of the mean size). Their spread doesn't show this error, and how it's shared among the steps is unknown."], "members": [{"member": "IrAl(110)", "rev-vdW-DF2": -0.91, "r²SCAN+rVV10": -1.11, "optB88-vdW": -1.05, "RPBE": -0.2}, {"member": "IrSi(011)", "rev-vdW-DF2": -1.04, "r²SCAN+rVV10": -1.19, "optB88-vdW": -1.13, "RPBE": -0.45}], "agreement": {"margin": 0.05, "all methods but RPBE": {"on_each_member's_sign": {"agree": 2, "disagree": 0}, "on_each_pair's_order": {"agree": 1, "disagree": 0}}, "all methods": {"on_each_member's_sign": {"agree": 2, "disagree": 0}, "on_each_pair's_order": {"agree": 1, "disagree": 0}}, "r²SCAN+rVV10 against rev-vdW-DF2": {"on_each_member's_sign": {"agree": 2, "disagree": 0}, "on_each_pair's_order": {"agree": 1, "disagree": 0}, "mean_difference": -0.175, "mean_absolute_difference_as_percent_of_the_mean_size": 17.9, "mean_absolute_difference_in_changes_between_members_as_percent_of_their_mean_size": 38.5}, "optB88-vdW against rev-vdW-DF2": {"on_each_member's_sign": {"agree": 2, "disagree": 0}, "on_each_pair's_order": {"agree": 1, "disagree": 0}, "mean_difference": -0.115, "mean_absolute_difference_as_percent_of_the_mean_size": 11.8, "mean_absolute_difference_in_changes_between_members_as_percent_of_their_mean_size": 38.5}, "RPBE against rev-vdW-DF2": {"on_each_member's_sign": {"agree": 2, "disagree": 0}, "on_each_pair's_order": {"agree": 1, "disagree": 0}, "mean_difference": 0.65, "mean_absolute_difference_as_percent_of_the_mean_size": 66.7, "mean_absolute_difference_in_changes_between_members_as_percent_of_their_mean_size": 92.3}}}]}